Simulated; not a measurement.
{"material": "amorphous SiO₂/largely crystalline HfO₂ with an oxide layer of 75% Dy and 25% Sn", "family": "dipole layers between amorphous silica and largely crystalline hafnia", "design": {"dopant": "Dy", "codopant": "Sn", "share": 25}, "added_cations_1e14_per_cm2": {"Dy": 5.44, "Sn": 1.81}, "method": "Learned potentials made this structure. NEP89 quenched the two films, and PET-MAD relaxed them, and then, with every mass set to 25 u, melted the middle of the stack at 5000 K, held it at 3200 K for 4.5 ps, cooled it to 1400 K in 9 ps and then to 100 K, and relaxed it. r²SCAN in our DFT code at 500 eV (PAW, Γ point, dipole correction) then relaxed it for up to 12 steps, towards 0.12 eV/Å. Atoms tagged 0 stayed where the potentials put them, and those tagged 2 moved as one body. The undoped stacks' and crystalline oxides' values were calculated beforehand in our DFT code, with the same PAW files. A threshold shift is the vacuum step of a blank, which is the same stack with a layer of HfO₂, less this stack's. The learned potential is poor for open 4f shells, so it melted Y in place of Dy, and only the DFT relaxation tells the two apart. There Dy is trivalent, with its 4f electrons held in the core, so their levels are left out of the gap.", "check_against_measurements": "This method missed its check: for six elements, differences between mean shifts were 0.32 V off, where 0.25 was allowed and predicting no change gives 0.44. That supports a large change's direction, and not its size. The other quantities are unchecked. Measured with Dy alone, in other stacks: about −0.25 V from a 1 nm cap, of which an unknown share reached the interface (Van Elshocht et al., Journal of Vacuum Science and Technology B 27, 209, 2009). No measured shift was compared for Sn.", "limits": "There is no silicon channel, gate metal or fixed charge, and the layer was put at the interface by hand. The potentials have no explicit long-range electrostatics. PET-MAD's energies favour large dipoles more than r²SCAN's do, so it probably exaggerates differences between layers. The slab's free faces can set its gap. The melt's height is fixed by an assumed volume for each oxide, which the added thickness mostly repeats.", "note": "This is one small glass. Its step scatters from glass to glass by 0.6 to 1.2 V, depending on the layer, so only the mean of many is a prediction. A state's shares are as our DFT code divides it among the atoms, and another division would give other shares.", "caution": "Some of these results are doubtful; see the notes after them.", "zero_of_the_shifts": "The blank only adds HfO₂ to HfO₂, which should shift nothing, yet its vacuum step lies 0.26 ± 0.05 V from that of the stack with no layer, for an unknown cause. So the zero of these shifts is unsure by about that much, and those from the blank were mostly more negative than the measured ones. This layer's mean shift is negative from the blank and positive from the stack with no layer, so the calculation doesn't show which way it moves a threshold.", "threshold_shift_of_all_cells_V": {"mean": -0.245, "standard_error": 0.073, "cells": 123, "mean_from_the_stack_with_no_layer": 0.01}, "r2SCAN": {"vacuum_step_hafnia_less_silica_eV": -1.868, "slab_gap_eV": 3.176, "highest_filled_state_shares": {"O": 0.96, "Si": 0.04, "Hf": 0.0, "Dy": 0.0, "Sn": 0.0}, "lowest_empty_state_shares": {"O": 0.56, "Si": 0.02, "Hf": 0.02, "Dy": 0.02, "Sn": 0.37}, "threshold_shift_V": 0.952, "largest_force_left_eV_per_angstrom": 0.065, "dopants": {"Dy": {"effective_coordination_number": 5.23, "oxygen_bond_angstrom": 2.256, "share_of_its_oxygens_on_Si": 0.41, "share_of_its_oxygens_on_Hf": 0.59}, "Sn": {"effective_coordination_number": 5.34, "oxygen_bond_angstrom": 2.051, "share_of_its_oxygens_on_Si": 0.18, "share_of_its_oxygens_on_Hf": 0.73}}, "Si_O_Si_bridges": 44, "oxygens_on_one_Si": 9, "O_O_bonds": 0}, "structure_from_the_learned_potentials": {"cell_angstrom": [10.5, 10.5, 30.0], "elements": "O O O O O O O O O O Si O O Si O Si O Si Si Si O O Si O Si Si O O O O O O O O O Si Si Si Si O O O O Si Si Si Si O O O O O O Si O Si Si Si O Si Si O O O Si O O O O O O O O O Hf O O Hf O O O O Hf Hf O Hf Hf O O O O O O O Hf Hf Hf O O O Hf O O O O Hf O O O O O Hf Hf O O O O Hf O O O Hf Hf O O Hf Hf O O O Hf O Hf O O Hf Hf O Hf O Hf O O O Dy O Dy O O O Dy Dy O Sn O O Sn O O O Dy O O Dy O", "tags": "111111010110011001101100110001111110100000001100101011010100010101000000212212122222111121121111122112211112221212222211212122112222211111212211111111111111111111111", "positions_angstrom": [[2.051, 7.75, 11.492], [6.469, 6.445, 12.999], [0.939, 5.95, 12.991], [0.694, 10.13, 11.154], [1.66, 5.059, 10.818], [4.946, 8.437, 13.827], [4.453, 9.65, 7.105], [10.143, 8.234, 12.598], [8.537, 1.467, 6.657], [9.201, 6.198, 11.439], [2.506, 6.163, 11.681], [7.376, 3.233, 5.344], [0.946, 4.693, 7.346], [3.307, 5.096, 14.369], [6.104, 0.166, 10.993], [6.876, 3.673, 9.267], [5.668, 2.308, 6.869], [7.505, 10.408, 11.832], [1.034, 3.599, 10.659], [7.638, 4.477, 6.385], [7.5, 4.688, 10.323], [6.983, 2.122, 9.702], [7.037, 1.801, 6.129], [3.736, 7.984, 9.164], [1.419, 2.632, 13.519], [10.032, 10.137, 9.948], [4.227, 7.091, 6.758], [0.634, 2.072, 6.937], [2.06, 8.692, 7.239], [1.75, 9.264, 13.607], [4.744, 4.78, 15.051], [3.857, 5.972, 10.676], [9.23, 6.178, 14.131], [9.919, 3.772, 10.603], [1.361, 5.623, 19.014], [10.15, 5.696, 7.369], [9.987, 6.632, 12.768], [1.544, 3.213, 7.675], [5.978, 0.838, 9.516], [6.539, 0.26, 5.752], [0.088, 8.867, 9.071], [5.784, 6.479, 8.734], [7.687, 3.846, 7.883], [4.573, 2.698, 7.994], [5.927, 7.845, 12.558], [4.766, 7.01, 9.91], [0.469, 8.68, 7.489], [9.09, 5.178, 6.244], [5.537, 7.935, 11.017], [5.279, 3.87, 8.909], [7.092, 9.064, 12.814], [10.352, 9.984, 6.713], [3.466, 5.948, 13.025], [1.358, 10.341, 14.821], [9.738, 0.863, 8.844], [1.071, 8.872, 12.152], [5.798, 6.813, 7.127], [9.067, 5.115, 10.283], [4.536, 1.378, 8.95], [9.944, 0.983, 7.243], [3.575, 8.362, 7.575], [10.395, 7.714, 17.284], [6.461, 5.6, 6.298], [7.96, 0.992, 12.891], [6.073, 9.755, 6.968], [1.453, 2.642, 11.906], [9.519, 5.755, 8.862], [6.605, 8.215, 6.816], [3.15, 3.108, 7.334], [6.627, 10.364, 8.384], [1.504, 2.949, 9.262], [10.481, 7.232, 6.972], [4.645, 1.329, 22.839], [2.826, 10.496, 20.98], [1.143, 8.05, 24.229], [1.14, 9.304, 22.646], [7.704, 8.173, 18.677], [6.392, 5.466, 23.128], [5.212, 8.799, 16.531], [1.145, 6.578, 22.841], [6.391, 4.091, 24.599], [8.139, 9.306, 22.646], [9.892, 5.467, 23.128], [4.645, 2.798, 24.23], [8.3, 5.31, 18.95], [1.194, 3.967, 20.422], [8.289, 9.229, 20.387], [7.483, 0.136, 15.782], [8.142, 6.581, 22.838], [7.514, 7.775, 15.884], [2.915, 2.788, 20.367], [1.146, 4.053, 22.649], [6.432, 10.106, 20.802], [5.096, 7.648, 19.555], [3.251, 6.449, 19.211], [8.176, 3.856, 17.326], [1.049, 9.413, 20.476], [2.894, 1.651, 24.656], [2.892, 4.092, 24.607], [8.028, 2.736, 19.169], [6.45, 1.271, 18.88], [9.888, 1.652, 24.656], [2.895, 6.902, 24.656], [4.512, 4.78, 18.886], [5.809, 2.277, 20.373], [6.086, 7.351, 17.716], [8.324, 0.161, 18.854], [6.392, 9.342, 24.604], [8.143, 1.334, 22.83], [4.643, 6.581, 22.837], [6.193, 2.689, 17.43], [9.89, 0.216, 23.129], [4.65, 3.833, 20.644], [6.391, 6.9, 24.655], [9.893, 6.902, 24.654], [4.649, 9.305, 22.644], [4.64, 4.053, 22.648], [2.892, 0.216, 23.128], [0.95, 2.869, 18.7], [10.284, 10.402, 15.232], [1.142, 1.329, 22.846], [4.488, 9.404, 20.396], [4.644, 8.05, 24.228], [9.804, 10.468, 21.026], [2.893, 9.343, 24.597], [8.143, 2.8, 24.225], [4.791, 4.072, 17.006], [6.411, 4.98, 21.052], [8.143, 4.058, 22.643], [6.397, 1.649, 24.653], [8.142, 8.051, 24.23], [9.891, 4.094, 24.6], [6.395, 0.214, 23.128], [0.779, 0.123, 18.85], [9.806, 5.034, 17.01], [10.018, 6.411, 18.666], [8.28, 4.167, 20.597], [9.966, 5.308, 20.961], [1.143, 2.802, 24.233], [2.383, 5.986, 15.389], [2.894, 5.464, 23.133], [9.888, 9.343, 24.601], [2.287, 9.861, 16.047], [3.979, 6.736, 17.35], [8.792, 1.707, 14.786], [2.608, 8.239, 19.87], [7.183, 5.685, 14.805], [7.908, 3.699, 15.324], [4.675, 0.201, 18.85], [9.971, 2.78, 20.732], [0.364, 5.051, 15.127], [3.312, 8.042, 15.607], [9.261, 2.089, 17.062], [6.448, 9.221, 14.981], [3.007, 5.33, 21.002], [10.487, 3.064, 14.135], [9.864, 1.642, 19.015], [3.397, 2.78, 17.072], [6.542, 5.478, 17.0], [2.423, 3.756, 14.14], [2.673, 1.463, 18.554], [10.022, 8.05, 20.097], [8.623, 9.961, 10.738], [9.103, 9.314, 16.906], [1.854, 1.233, 14.151]]}, "structure_after_r2SCAN": {"cell_angstrom": [10.5, 10.5, 30.0], "elements": "O O O O O O O O O O Si O O Si O Si O Si Si Si O O Si O Si Si O O O O O O O O O Si Si Si Si O O O O Si Si Si Si O O O O O O Si O Si Si Si O Si Si O O O Si O O O O O O O O O Hf O O Hf O O O O Hf Hf O Hf Hf O O O O O O O Hf Hf Hf O O O Hf O O O O Hf O O O O O Hf Hf O O O O Hf O O O Hf Hf O O Hf Hf O O O Hf O Hf O O Hf Hf O Hf O Hf O O O Dy O Dy O O O Dy Dy O Sn O O Sn O O O Dy O O Dy O", "tags": "111111010110011001101100110001111110100000001100101011010100010101000000212212122222111121121111122112211112221212222211212122112222211111212211111111111111111111111", "positions_angstrom": [[2.05, 7.788, 11.401], [6.511, 6.466, 12.888], [1.012, 6.013, 12.922], [0.693, 10.179, 11.131], [1.702, 5.066, 10.802], [4.996, 8.461, 13.774], [4.453, 9.65, 7.105], [10.186, 8.281, 12.589], [8.537, 1.467, 6.657], [9.238, 6.236, 11.408], [2.511, 6.212, 11.66], [7.376, 3.233, 5.344], [0.946, 4.693, 7.346], [3.417, 5.133, 14.282], [6.102, 0.179, 10.996], [6.876, 3.673, 9.267], [5.668, 2.308, 6.869], [7.525, 10.422, 11.788], [1.063, 3.614, 10.652], [7.638, 4.477, 6.385], [7.519, 4.673, 10.333], [6.987, 2.12, 9.696], [7.037, 1.801, 6.129], [3.736, 7.984, 9.164], [1.567, 2.626, 13.45], [10.033, 10.141, 9.931], [4.227, 7.091, 6.758], [0.634, 2.072, 6.937], [2.06, 8.692, 7.239], [1.836, 9.288, 13.528], [4.878, 4.829, 14.912], [3.884, 5.979, 10.683], [9.325, 6.187, 14.082], [9.947, 3.794, 10.644], [1.535, 5.652, 18.856], [10.15, 5.696, 7.369], [10.044, 6.677, 12.717], [1.544, 3.213, 7.675], [5.978, 0.838, 9.516], [6.539, 0.26, 5.752], [0.088, 8.867, 9.071], [5.784, 6.479, 8.734], [7.687, 3.846, 7.883], [4.573, 2.698, 7.994], [5.952, 7.872, 12.499], [4.775, 7.021, 9.902], [0.469, 8.68, 7.489], [9.09, 5.178, 6.244], [5.546, 7.986, 10.969], [5.279, 3.87, 8.909], [7.126, 9.087, 12.779], [10.352, 9.984, 6.713], [3.499, 6.112, 13.018], [1.492, 10.362, 14.752], [9.738, 0.863, 8.844], [1.107, 8.912, 12.095], [5.798, 6.813, 7.127], [9.08, 5.118, 10.284], [4.536, 1.378, 8.95], [9.944, 0.983, 7.243], [3.575, 8.362, 7.575], [10.508, 7.705, 17.101], [6.461, 5.6, 6.298], [8.005, 1.012, 12.825], [6.073, 9.755, 6.968], [1.526, 2.612, 11.843], [9.519, 5.755, 8.862], [6.605, 8.215, 6.816], [3.15, 3.108, 7.334], [6.627, 10.364, 8.384], [1.504, 2.949, 9.262], [10.481, 7.232, 6.972], [4.818, 1.32, 22.675], [2.992, 10.507, 20.822], [1.316, 8.041, 24.065], [1.313, 9.295, 22.481], [7.839, 8.226, 18.513], [6.564, 5.457, 22.964], [5.305, 8.825, 16.434], [1.318, 6.57, 22.677], [6.564, 4.082, 24.434], [8.312, 9.297, 22.482], [10.065, 5.458, 22.964], [4.817, 2.79, 24.066], [8.437, 5.364, 18.816], [1.376, 3.982, 20.241], [8.463, 9.246, 20.23], [7.588, 0.16, 15.696], [8.315, 6.572, 22.674], [7.586, 7.804, 15.752], [3.093, 2.802, 20.166], [1.318, 4.044, 22.485], [6.601, 10.121, 20.637], [5.245, 7.67, 19.402], [3.422, 6.47, 19.065], [8.292, 3.896, 17.192], [1.222, 9.44, 20.306], [3.067, 1.642, 24.492], [3.065, 4.083, 24.443], [8.181, 2.767, 19.024], [6.62, 1.288, 18.743], [10.061, 1.643, 24.492], [3.067, 6.893, 24.492], [4.683, 4.797, 18.748], [5.99, 2.278, 20.252], [6.237, 7.367, 17.567], [8.511, 0.185, 18.704], [6.565, 9.333, 24.44], [8.316, 1.325, 22.666], [4.816, 6.572, 22.673], [6.306, 2.711, 17.317], [10.063, 0.207, 22.965], [4.831, 3.832, 20.487], [6.564, 6.891, 24.491], [10.065, 6.893, 24.49], [4.821, 9.296, 22.48], [4.812, 4.045, 22.483], [3.065, 0.207, 22.964], [1.12, 2.902, 18.521], [10.42, 10.451, 15.149], [1.314, 1.32, 22.681], [4.651, 9.432, 20.226], [4.817, 8.041, 24.064], [9.977, 10.472, 20.873], [3.066, 9.334, 24.433], [8.315, 2.791, 24.061], [4.918, 4.108, 16.867], [6.578, 4.996, 20.895], [8.315, 4.049, 22.479], [6.57, 1.64, 24.489], [8.314, 8.042, 24.066], [10.064, 4.085, 24.436], [6.568, 0.205, 22.964], [0.95, 0.164, 18.695], [9.947, 5.025, 16.902], [10.183, 6.417, 18.504], [8.446, 4.198, 20.436], [10.145, 5.318, 20.802], [1.315, 2.793, 24.069], [2.482, 5.937, 15.358], [3.066, 5.455, 22.969], [10.06, 9.334, 24.437], [2.419, 9.854, 15.966], [4.157, 6.705, 17.195], [8.904, 1.731, 14.678], [2.77, 8.276, 19.672], [7.273, 5.695, 14.666], [8.022, 3.711, 15.194], [4.84, 0.243, 18.698], [10.15, 2.797, 20.548], [0.481, 5.043, 15.023], [3.425, 8.025, 15.475], [9.377, 2.119, 16.916], [6.518, 9.28, 14.891], [3.179, 5.339, 20.842], [10.644, 3.052, 14.085], [10.032, 1.68, 18.825], [3.513, 2.84, 16.896], [6.698, 5.484, 16.86], [2.584, 3.785, 13.968], [2.836, 1.474, 18.366], [10.19, 8.079, 19.907], [8.62, 9.934, 10.698], [9.203, 9.32, 16.771], [2.041, 1.246, 14.1]]}, "notes_on_the_results": {"known_limit": "Where our DFT code holds a lanthanide's 4f shell in the core, it uses pslibrary's PAW files with an added f projector. That projector was set by agreement with VASP, so a repeat in VASP isn't wholly independent. "}, "run_times": ["melt and quench of 2 cells with the learned potential PET-MAD, 64 runs (165 atoms): 2,145 to 5,283 s each on 4 vCPUs (AMD EPYC, Intel Xeon).", "r²SCAN relaxation in our DFT code, 126 runs (165 atoms): 118 to 1,327 s each on 16 vCPUs (AMD EPYC, Intel Xeon).", "HSE06 single point in our DFT code, 4 runs (165 atoms): 868 to 1,175 s each on 16 vCPUs (AMD EPYC, Intel Xeon)."]}